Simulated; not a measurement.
{"material": "amorphous SiO₂/largely crystalline HfO₂ with an oxide layer of 50% B and 50% Bi", "family": "dipole layers between amorphous silica and largely crystalline hafnia", "design": {"dopant": "Bi", "codopant": "B", "share": 50}, "added_cations_1e14_per_cm2": {"B": 3.63, "Bi": 3.63}, "method": "Learned potentials made this structure. NEP89 quenched the two films, and PET-MAD relaxed them, and then, with every mass set to 25 u, melted the middle of the stack at 5000 K, held it at 3200 K for 4.5 ps, cooled it to 1400 K in 9 ps and then to 100 K, and relaxed it. r²SCAN at 500 eV (PAW, Γ point, dipole correction) then relaxed it for up to 12 steps, towards 0.12 eV/Å. Atoms tagged 0 stayed where the potentials put them, and those tagged 2 moved as one body. The undoped stacks' and crystalline oxides' values were calculated beforehand in the DFT code, with the same PAW files. A threshold shift is the vacuum step of a blank, which is the same stack with a layer of HfO₂, less this stack's.", "check_against_measurements": "This method missed its check: for six elements, differences between mean shifts were 0.32 V off, where 0.25 was allowed and predicting no change gives 0.44. That supports a large change's direction, and not its size. The other quantities are unchecked. No measured shift was compared for B. No measured shift was compared for Bi.", "limits": "There is no silicon channel, gate metal or fixed charge, and the layer was put at the interface by hand. The potentials have no explicit long-range electrostatics. PET-MAD's energies favour large dipoles more than r²SCAN's do, so it probably exaggerates differences between layers. The slab's free faces can set its gap. The melt's height is fixed by an assumed volume for each oxide, which the added thickness mostly repeats.", "note": "This is one small glass. Its step scatters from glass to glass by 0.6 to 1.2 V, depending on the layer, so only the mean of many is a prediction. A state's shares are as the DFT code divides it among the atoms, and another division would give other shares.", "zero_of_the_shifts": "The blank only adds HfO₂ to HfO₂, which should shift nothing, yet its vacuum step lies 0.26 ± 0.05 V from that of the stack with no layer, for an unknown cause. So the zero of these shifts is unsure by about that much, and those from the blank were mostly more negative than the measured ones.", "threshold_shift_of_all_cells_V": {"mean": -0.601, "standard_error": 0.066, "cells": 128, "mean_from_the_stack_with_no_layer": -0.336}, "r2SCAN": {"vacuum_step_hafnia_less_silica_eV": 0.039, "slab_gap_eV": 3.639, "highest_filled_state_shares": {"O": 0.95, "Si": 0.0, "Hf": 0.04, "Bi": 0.0, "B": 0.0}, "lowest_empty_state_shares": {"O": 0.49, "Si": 0.07, "Hf": 0.03, "Bi": 0.41, "B": 0.0}, "threshold_shift_V": -0.787, "largest_force_left_eV_per_angstrom": 0.096, "dopants": {"B": {"effective_coordination_number": 2.83, "oxygen_bond_angstrom": 1.365, "share_of_its_oxygens_on_Si": 0.25, "share_of_its_oxygens_on_Hf": 0.83}, "Bi": {"effective_coordination_number": 3.05, "oxygen_bond_angstrom": 2.128, "share_of_its_oxygens_on_Si": 0.67, "share_of_its_oxygens_on_Hf": 0.42}}, "Si_O_Si_bridges": 40, "oxygens_on_one_Si": 16, "O_O_bonds": 0}, "structure_from_the_learned_potentials": {"cell_angstrom": [10.5, 10.5, 29.0], "elements": "O Si Si O Si Si O O O O O O O O Si Si O Si O O Si O Si O O O O O O O O O Si Si Si Si O Si O O O O O O O O O Si Si Si O O Si O Si Si Si O O Si O Si O O O O O O O O Si O O O O Hf O Hf Hf O O Hf O O Hf O O O O O O O O O Hf O O O O Hf Hf O Hf Hf Hf O O Hf O Hf O O Hf Hf Hf O Hf O Hf Hf O Hf O O O O O O O O O O O O Hf O O Hf O O Hf Hf O O O O Bi O B Bi O O Bi O B O O O O B Bi O B O", "tags": "00111101010010011110101010000111100000111001111110000100010111100000100121211221211121122222111212121221122221222221121211111112212111122221121211111111111111111111", "positions_angstrom": [[3.792, 8.636, 7.559], [7.759, 6.128, 5.826], [8.539, 0.95, 8.528], [4.67, 8.989, 12.325], [10.175, 8.953, 8.58], [4.801, 2.471, 12.179], [2.529, 9.743, 5.63], [3.894, 5.183, 9.7], [0.84, 8.974, 7.433], [9.676, 7.415, 8.843], [9.82, 1.981, 7.962], [0.315, 0.647, 5.942], [0.242, 9.767, 9.835], [5.934, 2.507, 5.536], [5.158, 8.145, 8.3], [9.762, 7.325, 15.72], [8.472, 3.004, 11.343], [3.13, 1.209, 8.993], [1.514, 4.298, 11.323], [5.305, 6.587, 7.918], [9.126, 2.206, 15.129], [7.894, 6.068, 7.437], [5.95, 5.409, 12.441], [7.062, 10.428, 5.49], [6.8, 3.373, 9.305], [6.581, 5.103, 5.378], [7.075, 1.338, 7.688], [5.059, 8.904, 5.252], [7.426, 7.683, 5.417], [5.11, 8.29, 9.905], [2.714, 7.555, 10.97], [10.068, 5.781, 15.502], [7.764, 4.089, 10.424], [0.003, 4.905, 5.965], [1.467, 10.311, 6.715], [2.9, 5.617, 5.759], [6.392, 8.9, 7.558], [5.436, 4.038, 5.843], [5.063, 2.921, 15.965], [4.82, 6.424, 11.931], [5.283, 1.913, 10.698], [0.161, 3.307, 5.812], [8.515, 2.015, 5.639], [7.016, 5.253, 11.232], [3.197, 2.462, 12.196], [7.518, 0.99, 9.811], [2.727, 2.666, 9.591], [1.226, 0.033, 10.91], [6.072, 1.878, 9.222], [7.073, 1.446, 6.069], [10.377, 5.223, 7.564], [4.625, 1.343, 8.267], [3.629, 8.592, 5.923], [8.933, 4.92, 9.654], [6.535, 8.962, 5.919], [9.963, 1.967, 6.341], [4.356, 5.309, 8.183], [0.903, 1.644, 11.109], [9.2, 5.596, 5.244], [2.047, 2.804, 11.083], [2.745, 0.106, 10.181], [4.27, 7.81, 11.311], [8.944, 9.944, 8.103], [1.372, 5.433, 5.291], [4.016, 4.548, 5.172], [2.956, 5.472, 7.384], [5.168, 4.098, 7.458], [2.117, 0.875, 7.788], [0.742, 9.927, 14.884], [3.246, 7.139, 5.351], [9.157, 5.873, 8.417], [5.455, 1.299, 13.13], [4.378, 7.413, 23.828], [9.73, 7.414, 18.648], [0.881, 10.227, 23.783], [4.689, 2.525, 17.902], [2.979, 3.604, 18.002], [0.88, 3.607, 22.293], [4.381, 8.859, 22.306], [6.056, 9.2, 17.988], [6.132, 5.022, 21.812], [7.605, 7.886, 18.489], [7.922, 3.895, 20.13], [1.398, 1.436, 19.677], [4.379, 3.606, 22.296], [8.039, 2.646, 16.26], [2.746, 8.739, 15.408], [6.132, 10.272, 21.822], [0.879, 4.973, 23.768], [7.878, 10.226, 23.783], [7.882, 4.974, 23.768], [2.63, 5.021, 21.812], [6.207, 3.938, 18.143], [8.26, 7.609, 16.42], [2.661, 10.429, 19.747], [7.877, 2.169, 23.824], [6.648, 6.084, 13.734], [7.877, 7.414, 23.827], [4.117, 6.089, 19.649], [6.129, 6.269, 23.398], [4.197, 9.114, 16.707], [4.378, 2.167, 23.826], [0.88, 8.861, 22.309], [9.651, 5.531, 19.669], [2.685, 4.568, 19.682], [2.631, 2.492, 22.011], [9.63, 7.746, 22.017], [7.88, 8.86, 22.307], [9.629, 10.273, 21.827], [6.108, 5.102, 19.726], [6.129, 7.746, 22.015], [2.629, 10.273, 21.824], [9.629, 6.268, 23.398], [9.628, 1.025, 23.407], [2.629, 6.268, 23.398], [1.162, 8.906, 20.146], [1.244, 7.918, 18.482], [0.88, 2.169, 23.823], [5.962, 10.336, 19.651], [6.129, 1.022, 23.405], [4.479, 0.597, 16.723], [7.144, 7.792, 14.566], [0.826, 9.82, 12.27], [6.686, 1.422, 18.548], [1.278, 6.002, 19.186], [3.529, 7.361, 17.75], [4.348, 9.172, 20.212], [9.629, 2.494, 22.013], [4.384, 10.225, 23.78], [2.403, 9.568, 17.962], [4.381, 4.972, 23.769], [4.259, 1.085, 19.332], [7.778, 6.352, 19.801], [5.365, 3.902, 12.658], [9.747, 9.934, 13.547], [9.63, 5.021, 21.811], [6.128, 2.493, 22.012], [7.878, 3.608, 22.294], [2.63, 7.747, 22.016], [4.493, 3.699, 20.196], [8.048, 2.856, 18.296], [2.63, 1.024, 23.406], [7.64, 9.127, 20.043], [0.88, 7.413, 23.827], [9.38, 7.986, 14.284], [0.71, 3.652, 20.07], [0.682, 4.393, 16.595], [9.746, 2.044, 18.937], [0.403, 2.305, 19.552], [1.91, 5.872, 9.999], [5.828, 6.691, 18.287], [8.977, 0.616, 14.986], [6.326, 10.187, 11.83], [9.481, 4.535, 17.968], [8.725, 2.218, 12.449], [0.09, 2.736, 15.567], [5.597, 8.585, 15.369], [8.905, 0.887, 12.316], [7.561, 9.225, 13.24], [1.45, 9.007, 15.475], [6.058, 1.266, 15.374], [0.608, 8.069, 16.376], [4.463, 6.8, 18.527], [8.712, 2.857, 13.673]]}, "structure_after_r2SCAN": {"cell_angstrom": [10.5, 10.5, 29.0], "elements": "O Si Si O Si Si O O O O O O O O Si Si O Si O O Si O Si O O O O O O O O O Si Si Si Si O Si O O O O O O O O O Si Si Si O O Si O Si Si Si O O Si O Si O O O O O O O O Si O O O O Hf O Hf Hf O O Hf O O Hf O O O O O O O O O Hf O O O O Hf Hf O Hf Hf Hf O O Hf O Hf O O Hf Hf Hf O Hf O Hf Hf O Hf O O O O O O O O O O O O Hf O O Hf O O Hf Hf O O O O Bi O B Bi O O Bi O B O O O O B Bi O B O", "tags": "00111101010010011110101010000111100000111001111110000100010111100000100121211221211121122222111212121221122221222221121211111112212111122221121211111111111111111111", "positions_angstrom": [[3.792, 8.636, 7.559], [7.759, 6.128, 5.826], [8.544, 0.934, 8.519], [4.777, 9.002, 12.339], [10.178, 8.953, 8.58], [4.894, 2.377, 12.224], [2.529, 9.743, 5.63], [3.921, 5.161, 9.705], [0.84, 8.974, 7.433], [9.672, 7.415, 8.853], [9.82, 1.981, 7.962], [0.315, 0.647, 5.942], [0.228, 9.794, 9.826], [5.934, 2.507, 5.536], [5.158, 8.145, 8.3], [9.978, 7.129, 15.858], [8.517, 2.93, 11.431], [3.138, 1.186, 8.998], [1.637, 4.25, 11.431], [5.305, 6.587, 7.918], [9.303, 2.047, 15.21], [7.894, 6.068, 7.437], [6.029, 5.359, 12.468], [7.062, 10.428, 5.49], [6.812, 3.339, 9.381], [6.581, 5.103, 5.378], [7.075, 1.338, 7.688], [5.059, 8.904, 5.252], [7.426, 7.683, 5.417], [5.13, 8.292, 9.9], [2.802, 7.518, 11.054], [10.298, 5.583, 15.661], [7.835, 4.024, 10.481], [0.003, 4.905, 5.965], [1.467, 10.311, 6.715], [2.9, 5.617, 5.759], [6.392, 8.9, 7.558], [5.436, 4.038, 5.843], [5.28, 2.697, 16.212], [4.957, 6.421, 11.926], [5.312, 1.794, 10.729], [0.161, 3.307, 5.812], [8.515, 2.015, 5.639], [7.131, 5.213, 11.292], [3.285, 2.352, 12.254], [7.543, 0.95, 9.808], [2.755, 2.626, 9.648], [1.253, -0.006, 10.916], [6.086, 1.845, 9.263], [7.073, 1.446, 6.069], [10.377, 5.223, 7.564], [4.625, 1.343, 8.267], [3.629, 8.592, 5.923], [8.955, 4.873, 9.636], [6.535, 8.962, 5.919], [9.963, 1.967, 6.341], [4.356, 5.309, 8.183], [0.964, 1.598, 11.193], [9.2, 5.596, 5.244], [2.128, 2.744, 11.168], [2.751, 0.058, 10.156], [4.367, 7.812, 11.344], [8.949, 9.933, 8.075], [1.372, 5.433, 5.291], [4.016, 4.548, 5.172], [2.956, 5.472, 7.384], [5.168, 4.098, 7.458], [2.117, 0.875, 7.788], [0.986, 9.599, 14.865], [3.246, 7.139, 5.351], [9.157, 5.873, 8.417], [5.622, 1.261, 13.181], [4.698, 7.007, 24.034], [10.024, 7.06, 18.785], [1.2, 9.821, 23.989], [4.976, 2.207, 18.181], [3.232, 3.228, 18.233], [1.2, 3.201, 22.499], [4.7, 8.453, 22.512], [6.326, 8.856, 18.184], [6.452, 4.616, 22.017], [7.904, 7.539, 18.683], [8.253, 3.527, 20.314], [1.658, 1.047, 19.956], [4.699, 3.2, 22.501], [8.242, 2.352, 16.407], [2.989, 8.523, 15.617], [6.451, 9.866, 22.027], [1.199, 4.567, 23.974], [8.197, 9.82, 23.988], [8.202, 4.568, 23.974], [2.95, 4.615, 22.018], [6.521, 3.603, 18.358], [8.482, 7.382, 16.559], [2.95, 10.063, 19.974], [8.197, 1.763, 24.03], [6.714, 5.966, 13.798], [8.197, 7.008, 24.032], [4.414, 5.724, 19.831], [6.448, 5.863, 23.604], [4.462, 8.844, 16.928], [4.697, 1.761, 24.032], [1.2, 8.454, 22.514], [9.954, 5.153, 19.875], [2.976, 4.224, 19.891], [2.95, 2.086, 22.217], [9.95, 7.34, 22.222], [8.199, 8.454, 22.513], [9.948, 9.867, 22.032], [6.424, 4.76, 19.936], [6.448, 7.34, 22.221], [2.948, 9.867, 22.03], [9.948, 5.861, 23.604], [9.948, 0.619, 23.613], [2.949, 5.862, 23.604], [1.484, 8.494, 20.338], [1.523, 7.576, 18.647], [1.199, 1.763, 24.028], [6.255, 9.96, 19.866], [6.448, 0.615, 23.611], [4.797, 0.33, 16.944], [7.346, 7.595, 14.7], [0.883, 9.702, 12.238], [7.0, 1.077, 18.807], [1.567, 5.654, 19.365], [3.842, 7.04, 17.94], [4.65, 8.786, 20.414], [9.948, 2.088, 22.218], [4.703, 9.819, 23.986], [2.69, 9.248, 18.164], [4.7, 4.566, 23.974], [4.549, 0.709, 19.55], [8.104, 5.993, 19.994], [5.406, 3.856, 12.622], [9.911, 9.733, 13.633], [9.95, 4.615, 22.016], [6.447, 2.087, 22.218], [8.198, 3.202, 22.499], [2.95, 7.341, 22.222], [4.802, 3.325, 20.373], [8.341, 2.499, 18.482], [2.949, 0.618, 23.612], [7.938, 8.752, 20.234], [1.199, 7.007, 24.033], [9.573, 7.784, 14.414], [1.001, 3.292, 20.264], [0.896, 4.177, 16.735], [10.074, 1.709, 19.062], [0.701, 1.948, 19.747], [1.967, 5.842, 10.114], [6.135, 6.353, 18.507], [9.261, 0.449, 15.048], [6.538, 10.125, 11.958], [9.749, 4.21, 18.134], [8.782, 2.098, 12.529], [0.263, 2.619, 15.581], [5.837, 8.41, 15.514], [8.937, 0.758, 12.385], [7.727, 9.04, 13.358], [1.679, 8.75, 15.595], [6.234, 1.094, 15.505], [0.829, 7.87, 16.507], [4.765, 6.462, 18.725], [8.802, 2.702, 13.775]]}, "run_times": ["melt and quench of 2 cells with the learned potential PET-MAD, 64 runs (164 atoms): 2,165 to 8,249 s each on 4 vCPUs (AMD EPYC, Intel Xeon).", "r²SCAN relaxation, 128 runs (164 atoms): 113 to 926 s each on 16 vCPUs (AMD EPYC, Intel Xeon).", "HSE06 single point, 4 runs (164 atoms): 850 to 1,168 s each on 16 vCPUs (Intel Xeon)."]}